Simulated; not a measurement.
{"formula": "Cs2P2S6", "space_group": "Immm", "property": "lattice thermal conductivity", "of": {"temperature_K": 300}, "method": {"name": "the phonons' Boltzmann equation with three-phonon, four-phonon and isotope scattering, and wave-like tunnelling between branches, on forces from r²SCAN+rVV10", "program": "The DFT code, phono3py 4.13 and FourPhonon 1.3, with our own scripts for the force constants", "known_error": "In our test of r²SCAN near 300 K on 7 crystals with such strongly damped phonons, it was typically a factor of 1.4 from the measured value, and mostly too low."}, "notes": ["The crystal is taken as perfectly ordered, and any mixing of its elements on one kind of site, as in a solid solution, would usually lower the conductivity, and greatly if their masses differ widely.", "The conductivity is a mean over directions, for the perfect lattice as it is at 0 K, whether or not that survives to this temperature.", "The force constants were fitted to the forces in 128 randomly displaced supercells, with Born charges found by perturbation theory with r²SCAN.", "The strongest bonds set the cubic forces' share, which says little of a loosely held atom.", "The carriers' medians are weighted by the heat that each mode carries, and that of the free path needn't be the product of the other two. These medians follow whichever modes still carry the heat, so more scattering can raise them.", "The carriers' speed along a direction is only its part that way, and the figures that name no direction are of the mean.", "Branches are counted from the lowest at each wavevector.", "The phonons' mesh has 882 wavevectors, and a listed mode's share of the heat is that of all its equivalent wavevectors together. The modes nearest Γ also stand for the longer waves that the mesh misses, so their shares, and those of the lowest frequencies, depend on the mesh. The four-phonon rates are sampled at random, so the lifetime and share of a mode that is scattered mostly that way can be far off.", "Tunnelling between branches is in the conductivity, and is left out of the shares of the heat and of the medians.", "The grains' walls are taken to scatter every phonon. The values by axis within one grain have the bulk crystal's tunnelling.", "An element's sites are numbered in the order in which the structure lists them.", "Wavevectors q are in the reciprocal axes of the conventional cell.", "The remaining notes are on the crystal's structure and ground state.", "The gap in r²SCAN+rVV10 is typically 20 to 30% too narrow, by our tests."], "caution": "Some of these results are doubtful; see the notes after them.", "values": {"conductivity_W_per_m_K": 0.78, "conductivity_by_axis_W_per_m_K": {"a": 1.1, "b": 0.52, "c": 0.75}, "isotopically_pure_conductivity_W_per_m_K": 0.79, "conductivity_in_100_nm_grains_W_per_m_K": 0.66, "conductivity_by_axis_within_one_100_nm_grain_W_per_m_K": {"a": 0.94, "b": 0.42, "c": 0.62}, "frequency_below_which_heat_is_carried_in_100_nm_grains_cm-1": {"50%": 35, "90%": 89}, "percent_of_heat_by_the_lowest_three_branches_in_100_nm_grains": 66, "lattice_thermal_diffusivity_mm2_per_s": 0.64, "isochoric_heat_capacity_MJ_per_m3_K": 1.22, "heat_carriers": {"median_free_path_nm": 8.9, "median_speed_km_per_s": 1.7, "median_lifetime_ps": 4.7, "percent_of_heat_capacity_that_carries_half_the_heat": 1.8}, "heat_carriers_along_the_best_direction": {"median_speed_km_per_s": 1.6, "median_lifetime_ps": 4.1, "percent_of_heat_capacity_that_carries_half_the_heat": 1.3}, "heat_carriers_along_the_worst_direction": {"median_speed_km_per_s": 1.2, "median_lifetime_ps": 7.6, "percent_of_heat_capacity_that_carries_half_the_heat": 0.44}, "frequency_below_which_heat_is_carried_cm-1": {"50%": 31, "90%": 78}, "percent_of_heat_by_frequency_cm-1": {"0 to 100": 92, "100 to 200": 1, "200 to 300": 1, "300 to 400": 1, "400 to 500": 0, "500 to 600": 4, "over 600": 1}, "percent_of_heat_by_branch": {"1": 22, "2": 26, "3": 22, "4": 11, "5": 4, "6": 4, "7 to 30": 11}, "modes_that_carry_the_most_heat": [{"branch": 3, "at": "q = (0, 0, 1/7)", "equivalent_wavevectors": 2, "frequency_cm-1": 14, "speed_km_per_s": 2.7, "lifetime_ps": 52, "percent_of_heat": 3.1}, {"branch": 3, "at": "q = (0, 1/7, 0)", "equivalent_wavevectors": 2, "frequency_cm-1": 13, "speed_km_per_s": 2.3, "lifetime_ps": 52, "percent_of_heat": 2.4}, {"branch": 1, "at": "q = (0, 1/7, 1/7)", "equivalent_wavevectors": 4, "frequency_cm-1": 9, "speed_km_per_s": 1.2, "lifetime_ps": 120, "percent_of_heat": 2.3}, {"branch": 3, "at": "q = (1/9, 0, 0)", "equivalent_wavevectors": 2, "frequency_cm-1": 18, "speed_km_per_s": 3.4, "lifetime_ps": 21, "percent_of_heat": 2.0}, {"branch": 3, "at": "q = (1/9, 0, 1/7)", "equivalent_wavevectors": 4, "frequency_cm-1": 21, "speed_km_per_s": 3.0, "lifetime_ps": 13, "percent_of_heat": 1.7}, {"branch": 3, "at": "q = (1/9, 1/7, 0)", "equivalent_wavevectors": 4, "frequency_cm-1": 20, "speed_km_per_s": 3.1, "lifetime_ps": 11, "percent_of_heat": 1.6}, {"branch": 2, "at": "q = (1/9, 0, 1/7)", "equivalent_wavevectors": 4, "frequency_cm-1": 14, "speed_km_per_s": 2.0, "lifetime_ps": 25, "percent_of_heat": 1.4}, {"branch": 2, "at": "q = (1/9, 1/7, 0)", "equivalent_wavevectors": 4, "frequency_cm-1": 13, "speed_km_per_s": 1.8, "lifetime_ps": 30, "percent_of_heat": 1.4}], "heat_capacity_weighted_anharmonic_linewidth_percent_of_frequency": 4.3, "cubic_forces_at_classical_thermal_displacements_percent_of_harmonic": 19, "four_phonon_percent_of_heat_carrying_phonons_scattering": 17, "tunnelling_percent_of_conductivity": 11}, "structure": {"cell": {"a": 7.136, "b": 8.711, "c": 9.458}, "sites": [["Cs", "4g", 0, 0.2655, 0], ["P", "4i", 0, 0, 0.3429], ["S", "4h", 0, 0.1791, 0.5], ["S", "8m", 0.2377, 0, 0.2361]], "relaxed_in": "r²SCAN+rVV10", "starting_structure": "a calculated one from the Materials Project"}, "ground_state": {"method": "r²SCAN+rVV10", "program": "dft", "energy_above_hull_meV_per_atom": 0, "magnetic_order": "none"}, "notes_on_the_results": {"notes": ["The conductivity would be 37% higher without four-phonon scattering, and unchanged in the relaxation-time approximation. The rise without four-phonon scattering is more than those collisions' share suggests, partly since it rests on modes with little other scattering, which are sampled coarsely.", "Our own correction for the longest sound waves, which phono3py's mesh samples poorly, gives 9% of the conductivity.", "Tunnelling isn't calculated again for the mean values without four-phonon scattering, with one isotope of each element and in grains, but is held at 0.09 W/(m K).", "By the fitted force constants, the lowest optical mode at Γ is 33 cm⁻¹, with 67% of its kinetic energy on Cs and 28% on S (23% on S2); and the lowest mode of the waves that double the cell, at q = (0, 1/2, 1/2), is 22 cm⁻¹, with 53% of its kinetic energy on Cs, 35% on S (23% on S2 and 12% on S1) and 12% on P. Under 40 cm⁻¹ the fit can be off by tens of cm⁻¹, and can hide a weak instability.", "At 300 K its phonons are strongly damped. Heat then also shifts their frequencies, which is left out, and can change the value by a third or more.", "A separate calculation of its harmonic spectrum, by frozen waves, found no imaginary mode at its own wavevectors."]}, "run_times": {"this_property": ["Drawing of randomly displaced supercells: 2 s on 4 vCPUs (AMD EPYC).", "r²SCAN+rVV10 single point, 132 runs: from 6 s (30 atoms, 2×2×2 k-mesh) to 26 s (50 atoms, 16 k-points) on 16 vCPUs (AMD EPYC), summing to 24 min.", "r²SCAN DFPT permittivity and Born charges with their ground state (10 atoms, 45 k-points, further k-points of its own for the field's response): 18 s on 16 vCPUs (AMD EPYC).", "phono3py and FourPhonon, phonon Boltzmann transport with three-phonon scattering and randomly sampled four-phonon processes, after a fit of force constants to given forces (10 atoms, 882 three-phonon q-points): 2.6 min on 16 vCPUs (AMD EPYC).", "Together these used 7.2 vCPU-hours."]}}